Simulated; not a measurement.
{"formula": "Li2GaAlSi2O8·2H2O", "space_group": "P2_1", "property": "effective masses", "method": {"name": "r²SCAN without spin–orbit coupling or phonons, as the bare bands' conductivity masses, averaged over each edge's carriers at 300 K", "program": "The DFT code and BoltzTraP2 26.3.1", "known_error": "We have no test on bands as narrow as its holes', whose masses depend strongly on the functional, and whose real carriers often hop as small polarons, while in our tests the electrons' masses of 12 semiconductors were 8% off HSE06's."}, "notes": ["A carrier's mass is the harmonic mean over directions.", "The distance to the next band is the least at one k-point, among the states within 0.1 eV of the edge.", "A density-of-states mass gives the effective density of states at 300 K, and can lie under the conductivity mass where a band isn't parabolic.", "Values are capped at 50 mₑ. A heavier mass is only rough, and the interpolation's noise can make it far too light.", "Coordinates of k are in the reciprocal axes of the conventional cell.", "The remaining notes are on the crystal's structure and ground state.", "The gap in r²SCAN is typically 20 to 30% too narrow, by our tests."], "structure": {"cell": {"a": 8.148, "b": 4.983, "c": 10.566, "beta": 90.06}, "sites": [["Li", "2a", 0.1787, 0, 0.3085], ["Li", "2a", 0.314, 0.9974, 0.8114], ["Ga", "2a", 0.4161, 0.4942, 0.6531], ["Al", "2a", 0.0833, 0.4909, 0.1543], ["H", "2a", 0.0453, 0.878, 0.5163], ["H", "2a", 0.1675, 0.1278, 0.5191], ["H", "2a", 0.3309, 0.1165, 0.028], ["H", "2a", 0.454, 0.8705, 0.0194], ["Si", "2a", 0.1254, 0.4897, 0.8579], ["Si", "2a", 0.3704, 0.4915, 0.3549], ["O", "2a", 0.0425, 0.8315, 0.1832], ["O", "2a", 0.0764, 0.0442, 0.4743], ["O", "2a", 0.1017, 0.8083, 0.8282], ["O", "2a", 0.1642, 0.4297, 0.0051], ["O", "2a", 0.2234, 0.3737, 0.2671], ["O", "2a", 0.2771, 0.371, 0.7751], ["O", "2a", 0.3259, 0.4169, 0.5003], ["O", "2a", 0.3873, 0.813, 0.33], ["O", "2a", 0.4177, 0.0348, 0.9783], ["O", "2a", 0.455, 0.8507, 0.6838]], "relaxed_in": "r²SCAN", "starting_structure": "a calculated one from the Materials Project"}, "values": {"electron_mass_mₑ": 0.54, "electron_masses_by_direction_mₑ": {"along b": 0.52, "along [10−1]": 0.54, "at 16° from [101]": 0.55}, "electron_density_of_states_mass_mₑ": 0.53, "effective_density_of_conduction_states_at_300_K_per_cm3": 9.7e+18, "conduction_bottom_at": "Γ", "distance_to_the_next_conduction_band_eV": 1.28, "hole_mass_mₑ": 31, "hole_masses_by_direction_mₑ": {"along b": 24, "along [101]": 27, "at 15° from [10−1]": "over 50"}, "hole_density_of_states_mass_mₑ": 17, "effective_density_of_valence_states_at_300_K_per_cm3": 1.7e+21, "valence_top_at": "near k = (0.5, 0.43, 0)", "distance_to_the_next_valence_band_eV": 0.0}, "ground_state": {"method": "r²SCAN", "program": "dft", "energy_above_hull_meV_per_atom": 8, "magnetic_order": "none"}, "notes_on_the_results": {"notes": ["Holes, whose edge lies at a point near k = (0.5, 0.43, 0): 23.6 mₑ along b, 26.8 along [101] and 61 at 15° from [10−1], with a harmonic mean of 31.2. Their density-of-states mass, with all bands and valleys, is 16.8 mₑ. At the edge's own wavevector, the next band lies 0.02 eV lower. Among the states within 0.1 eV of the edge, that vertical distance falls to zero."]}, "run_times": {"this_property": ["r²SCAN single point with band energies, 5 runs (40 atoms, 24 k-points): from 26 s (bands at 39 k-points) to 1.8 min (bands at 320 k-points) on 16 vCPUs (Intel Xeon), summing to 6.3 min.", "r²SCAN single point with band energies (40 atoms, 24 k-points, bands at 1 k-point): 52 s on 4 vCPUs (Intel Xeon).", "BoltzTraP2, band interpolation and Boltzmann transport (40 atoms, 7 bands, 366 irreducible k-points): 5 s on 4 vCPUs (AMD EPYC).", "Together these used 1.8 vCPU-hours."]}}